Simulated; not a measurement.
{"formula": "Ba5Bi2O2", "space_group": "P4/mmm", "property": "effective masses", "method": {"name": "HSE06 with spin–orbit coupling and without phonons, as the bare bands' conductivity masses, averaged over each edge's carriers at 300 K", "program": "dft"}, "notes": ["The remaining notes are on the crystal's structure and ground state.", "Without spin–orbit coupling, the gap in r²SCAN+rVV10 of a compound of Pb, Bi or Po can be far wider than the real one, as it is in PbTe and Bi₂Te₃.", "With spin–orbit coupling a gap in r²SCAN+rVV10 is usually too narrow, so it needn't be nearer the real one than the gap without."], "caution": "Some of these results are doubtful; see the notes after them.", "values": {"electron_mass_mₑ": 0.18, "electron_mass_in_the_lightest_direction_mₑ": 0.081, "electron_mass_in_the_heaviest_direction_mₑ": 0.49, "electron_density_of_states_mass_mₑ": 0.21, "effective_density_of_conduction_states_at_300_K_per_cm3": 2.5e+18, "hole_mass_mₑ": 0.15, "hole_mass_in_the_lightest_direction_mₑ": 0.12, "hole_mass_in_the_heaviest_direction_mₑ": 0.42, "hole_density_of_states_mass_mₑ": 0.16, "effective_density_of_valence_states_at_300_K_per_cm3": 1.6e+18}, "structure": {"cell": {"a": 5.362, "c": 10.604}, "sites": [["Ba", "1a", 0, 0, 0], ["Ba", "4i", 0, 0.5, 0.2801], ["Bi", "1c", 0.5, 0.5, 0], ["Bi", "1d", 0.5, 0.5, 0.5], ["O", "2g", 0, 0, 0.2409]], "relaxed_in": "r²SCAN+rVV10", "starting_structure": "a calculated one from the Alexandria database"}, "ground_state": {"method": "r²SCAN+rVV10", "program": "dft", "energy_above_hull_meV_per_atom": 42, "magnetic_order": "none"}, "notes_on_the_results": {"notes": ["Electrons at 300 K, from the DFT code's levels in HSE06, with spin–orbit coupling. The sums are on a k-mesh of 23,520 points, which is filled where there are carriers. HSE06's levels were found at 57 distinct points, and give a gap of 0.15 eV. The electrons lie in one valley at Γ.", "Over all their valleys, the conductivity mass is 0.49 mₑ in the ab plane and 0.081 along c, with a harmonic mean of 0.18. The density-of-states mass is 0.21 mₑ, and so the complexity factor is 1.3, which is that mass over the conductivity mass's harmonic mean in all three directions, both unrounded, to the power 3/2. Among the calculated states within 0.1 eV of the edge, the next band lies at least 0.57 eV higher at the same wavevector.", "By our limits, HSE06 was made self-consistent on a thinned k-mesh here. In our tests such a mesh left light masses up to 7% off where the direct gap was under 0.8 eV.", "The least direct gap is only 0.15 eV. Light masses often go nearly as that gap, and then share HSE06's error in it. Their mean at 300 K can be well above the mass at the edge itself.", "Holes at 300 K, from the DFT code's levels in HSE06, with spin–orbit coupling. The sums are on a k-mesh of 30,976 points, which is filled where there are carriers. HSE06's levels were found at 52 distinct points, and give a gap of 0.15 eV. The holes lie in one valley at Γ.", "Over all their valleys, the conductivity mass is 0.12 mₑ in the ab plane and 0.42 along c, with a harmonic mean of 0.15. The density-of-states mass is 0.16 mₑ, and so the complexity factor is 1.0, which is that mass over the conductivity mass's harmonic mean in all three directions, both unrounded, to the power 3/2. Among the calculated states within 0.1 eV of the edge, the next band lies at least 0.14 eV lower at the same wavevector."], "on_the_method": {"known_error": "We have no test on so narrow a gap, and in our tests on 15 crystals without moments and with gaps over 1 eV, HSE06's electron masses were typically 10% from the measured ones, while holes' are less sure."}}, "run_times": {"this_property": ["HSE06 single point with band energies (9 atoms, 75 k-points, bands at 2 k-points): 73 s on 16 vCPUs (AMD EPYC).", "r²SCAN single point with band energies, 2 runs (9 atoms, 18 k-points, bands at 22 k-points): 6 s each on 4 vCPUs (AMD EPYC).", "r²SCAN+SOC single point with band energies, 2 runs (9 atoms, 18 k-points, bands at 22 k-points): 18 to 51 s each on 16 vCPUs (AMD EPYC).", "HSE06+SOC single point with band energies, 23 runs (9 atoms, 32 k-points): from 7.5 min (bands at 1 k-point) to 82 min (bands at 9 k-points) on 16 vCPUs (AMD EPYC), summing to 11 h.", "Together these used 179 vCPU-hours."]}}